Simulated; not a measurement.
{"formula": "Ti2WGa2", "space_group": "P4/mbm", "property": "Bader charges", "method": {"name": "r²SCAN, with Bader's analysis of the density", "program": "our DFT code", "known_error": "In our tests on over 100 crystals, our DFT code's and VASP's mean charges of an element differed by 0.01 e in the median, and by about 0.3 e at most, in perchlorates, where our DFT code's match a calculation with all the electrons."}, "notes": ["A Bader charge is not an oxidation state: in a salt it's usually smaller, and in an alloy it also counts how the atoms share the space.", "Our own script averages the atoms' charges, and gives any maximum of the density on a bond between two like atoms of a non-metal or metalloid to those atoms.", "Electrons between the atoms, as in an electride, count as an atom's unless the density has a maximum there.", "The values leave out spin–orbit coupling."], "values": {"mean_charges_e": {"Ti": 1.31, "W": -0.51, "Ga": -1.05}, "mean_basin_volumes_Å3": {"Ti": 10.5, "W": 22.0, "Ga": 17.4}}, "structure": {"cell": {"a": 6.764, "c": 3.398}, "sites": [["Ti", "4g", 0.1771, 0.6771, 0], ["W", "2b", 0, 0, 0.5], ["Ga", "4h", 0.3729, 0.8729, 0.5]], "relaxed_in": "r²SCAN", "starting_structure": "a calculated one from the Alexandria database"}, "ground_state": {"method": "r²SCAN", "program": "our DFT code", "energy_above_hull_meV_per_atom": 77, "magnetic_order": "none"}, "run_times": {"this_property": ["Our DFT code, r²SCAN single point with Bader charges (10 atoms, 576 k-points): 67 s on 4 vCPUs (Intel Xeon)."]}}